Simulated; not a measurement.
{"formula": "ScNi4Ga2Al", "space_group": "R-3m", "property": "electric field gradients and quadrupole couplings", "method": {"name": "r²SCAN", "program": "our DFT code", "known_error": "In our tests on 74 crystals, 83 quadrupole couplings of various elements lay typically 10% from the measured ones, and within 25% four times in five, though small ones can be far off."}, "notes": ["The gradients are for atoms at rest. Vzz is the tensor's principal value of largest size. A coupling is the size of eQVzz/h, for the isotope's tabulated quadrupole moment Q (Stone, IAEA, INDC(NDS)-0833, 2021). A site's number counts its element's sites in the structure's order."], "caution": "Some of these results are doubtful; see the notes after them.", "structure": {"cell": {"a": 4.135, "c": 20.524}, "sites": [["Sc", "3a", 0, 0, 0], ["Ni", "6c", 0, 0, 0.1285], ["Ni", "6c", 0, 0, 0.3827], ["Ga", "6c", 0, 0, 0.2502], ["Al", "3b", 0, 0, 0.5]], "relaxed_in": "r²SCAN", "starting_structure": "a calculated one from the Alexandria database"}, "values": {"sites": {"Sc": {"Vzz_1e21_V_per_m2": -0.9, "asymmetry": 0.0, "isotope": "45Sc", "quadrupole_coupling_size_MHz": 4.77, "highest_NQR_line_MHz": 1.02}, "Ni1": {"Vzz_1e21_V_per_m2": 1.44, "asymmetry": 0.0, "isotope": "61Ni", "quadrupole_coupling_size_MHz": 5.65, "highest_NQR_line_MHz": 2.83}, "Ni2": {"Vzz_1e21_V_per_m2": 0.57, "asymmetry": 0.0, "isotope": "61Ni", "quadrupole_coupling_size_MHz": 2.23, "highest_NQR_line_MHz": 1.11}, "Ga": {"Vzz_1e21_V_per_m2": 1.54, "asymmetry": 0.0, "isotope": "69Ga", "quadrupole_coupling_size_MHz": 6.37, "highest_NQR_line_MHz": 3.19}, "Al": {"Vzz_1e21_V_per_m2": -0.4, "asymmetry": 0.0, "Vzz_axis": "along c (towards a neighbouring Ni)", "isotope": "27Al", "quadrupole_coupling_size_MHz": 1.41, "highest_NQR_line_MHz": 0.423}}}, "ground_state": {"method": "r²SCAN", "program": "our DFT code", "energy_above_hull_meV_per_atom": 58, "magnetic_order": "none"}, "notes_on_the_results": {"notes": ["By Löwdin's projections, Al's p orbital along the axis of Vzz holds 0.78 electrons, and the two across it 0.80 each on average. These counts move charge from anions to cations, so they compare only between sites with like neighbours, and to about 0.03 electron. In our tests an imbalance of under 0.2 electron followed the gradient poorly.", "The gradient at Ni1 and Ni2 is less sure than the known error says. In our repeats of gradients over 0.3 × 10²¹ V/m² that passed our other checks, our DFT code's and VASP's sizes differed by over a quarter at 17 of 48 sites of Ni and 12 of 44 of Ir, against 4% of all others.", "At Sc, Ni1, Ni2 and Ga, a coarser mesh of k-points may change the gradient by up to a quarter, or by 0.04 × 10²¹ V/m² where it is small."]}, "run_times": {"this_property": ["Our DFT code, r²SCAN single point with electric field gradients, 2 runs (8 atoms): 11 s (2,048 k-points) and 17 s (4,000 k-points) on 16 vCPUs (AMD EPYC).", "Our DFT code, r²SCAN single point (8 atoms, 864 k-points): 16 s on 4 vCPUs (AMD EPYC).", "Together these used 8.5 vCPU-minutes."]}}